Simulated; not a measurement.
{"formula": "Ti2CN", "space_group": "P4/mmm", "property": "dilute substitutional solute", "of": {"solute": "Hf", "on_the_site_of": "Ti"}, "method": {"name": "r²SCAN supercell, relaxed in a fixed cell and corrected for its strain", "program": "dft", "known_error": "In pure non-magnetic metals, plain r²SCAN missed 22 measured heats of solution by 0.13 eV on average and up to 0.5, 32 changes of volume by 0.6 Å³ and up to 3.8, with transition metals' the worst, and 18 bindings with a vacancy by 0.07 eV and up to 0.2, and all three heats at saturation were 0.3 to 0.7 eV too high; no compound was checked."}, "notes": ["One atom of Hf took the place of one of Ti in a supercell of 72 atoms that repeats every 9.6 Å, and the atoms were relaxed in the fixed cell. Each of two unlike sites was calculated.", "No site between the atoms was calculated. Each relaxation kept its starting symmetry, so a lower form with less would have been missed. Zero-point motion and the entropy of vibrations are left out.", "An element's sites are numbered in the order in which the structure lists them."], "caution": "The crystal's structure or ground state is in some doubt; see the notes after the results.", "structure": {"cell": {"a": 3.025, "c": 4.275}, "sites": [["Ti", "1a", 0, 0, 0], ["Ti", "1d", 0.5, 0.5, 0.5], ["C", "1b", 0, 0, 0.5], ["N", "1c", 0.5, 0.5, 0]], "relaxed_in": "r²SCAN", "starting_structure": "an ordered model of a disordered alloy, made by putting other elements into a structure from the Materials Project or the Crystallography Open Database and relaxing it with the learned potential PET-OMat"}, "values": {"replaces": "Ti", "site": ["Ti", "1a", 0, 0, 0], "heat_of_solution_from_its_element_eV": -1.93, "chemical_potential_of_the_replaced_atom_for_that_heat_from_its_element_eV": -2.06, "heat_of_solution_at_saturation_eV": 0.3, "change_of_volume_Å3_per_solute_atom": 5.1}, "ground_state": {"method": "r²SCAN", "program": "dft", "energy_above_hull_meV_per_atom": 6, "magnetic_order": "none"}, "notes_on_the_results": {"notes": ["Its heat of solution on Ti1 is −1.93 eV, counted from hcp Hf (space group P6_3/mmc), so dissolving it gives off heat. That is for the growth of the host that favours the solute most, with a chemical potential, counted from the element at 0 K, of −2.06 eV for Ti, in equilibrium with elemental C and solid Ti₃CN₂ from Alexandria. It would be −1.68 eV on Ti2. At saturation the heat on Ti1 is 0.30 eV, with chemical potentials, counted from the elements at 0 K, of −1.24 eV for Hf and −1.07 eV for Ti, in equilibrium with solid Ti₃CN₂ from Alexandria and solid Hf₃C₂N from Alexandria. That heat depends on how stable solid Ti₃CN₂ and solid Hf₃C₂N really are, for which only a predicted structure was used. The higher that is, the less dissolves there. The other elements' sites weren't calculated, and may be cheaper.", "Relaxing moves the nearest atoms: 2 C by 0.05 Å outwards on average; 4 N by 0.04 Å outwards on average. By the cell's stress and the host's bulk modulus, each atom of Hf would swell the crystal by 5.1 Å³, or 52% of a mean atom's volume. For the fixed cell's strain, 0.02 eV has been taken off its energy there. No moment was put on the solute.", "The remaining notes are on the crystal's structure and ground state.", "The crystal lies 6 meV per atom above another structure of this formula, one from our own calculations in space group I4_1/amd."]}, "run_times": {"this_property": ["Choice of a supercell: 3 s on 16 vCPUs (AMD EPYC).", "r²SCAN single point, 7 runs: from 10 s (4 atoms, 3,888 k-points) to 2.5 min (72 atoms, 6×6×6 k-mesh) on 16 vCPUs (AMD EPYC), summing to 7.2 min.", "r²SCAN relaxation in a fixed cell, 4 runs (72 atoms, 3×3×3 k-mesh): from 29 s (4 steps) to 48 s (6 steps) on 16 vCPUs (AMD EPYC), summing to 2.5 min.", "Together these used 2.6 vCPU-hours.", "Its runs, timed or not, include those on the perfect crystal, but not any shared ones behind its elements' energies and its competing phases."]}}